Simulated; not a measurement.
{"formula": "BaCa(CO3)2", "space_group": "P321", "property": "point defect", "of": {"defect": "K on Ba's site"}, "method": {"name": "HSE06 supercell at one k-point, with the atoms held where r²SCAN left them after a search in PBEsol, and corrected for its size", "program": "VASP 6.6.1, with our DFT code for the band gap and the permittivities, and pydefect 0.10.1 for the correction", "known_error": "Only two deep acceptors' levels were checked, which were 0.06 and 0.13 eV deeper than measured; it binds localised holes less deeply than our study in r²SCAN, by up to 2 eV in the widest gaps."}, "notes": ["Charges from +1 to −1 were calculated, in a supercell of 90 atoms whose images lie 10.6 Å apart. There, at one mean-value k-point, away from Γ, VASP relaxed nine defect structures with PBEsol, and then, with r²SCAN, the best at each charge that the defect held. A relaxation stops, often at its first step in the second functional, once it is predicted to gain under 4 meV more in the first or 8 meV in the second, and that gain is counted. One that runs out of steps may have up to 50 meV left. The size correction (after Kumagai and Oba) uses a static permittivity of 7.0 to 7.9 by axis.", "The remaining notes are on the crystal's structure and ground state.", "The gap in r²SCAN is typically 20 to 30% too narrow, by our tests."], "caution": "Some of these results are doubtful; see the notes after them.", "structure": {"cell": {"a": 8.69, "c": 6.125}, "sites": [["Ba", "3e", 0.3122, 0, 0], ["Ca", "3f", 0.6387, 0, 0.5], ["C", "2c", 0, 0, 0.2656], ["C", "2d", "1/3", "2/3", 0.1833], ["C", "2d", "1/3", "2/3", 0.6439], ["O", "6g", 0.0051, 0.8547, 0.2593], ["O", "6g", 0.1791, 0.6539, 0.1807], ["O", "6g", 0.1902, 0.5139, 0.6401]], "relaxed_in": "r²SCAN", "starting_structure": "a measured one from the Crystallography Open Database"}, "values": {"stable_charges": null, "transition_levels": null}, "ground_state": {"method": "r²SCAN", "program": "our DFT code", "energy_above_hull_meV_per_atom": 0, "magnetic_order": "none"}, "notes_on_the_results": {"notes": ["VASP then ran HSE06 on three of the defect's structures and on the perfect cell, with the atoms held. Those are the states that were stable in r²SCAN or might become so, and the hybrid hasn't tested any other charge. The valence-band top is the perfect cell's highest level, moved by r²SCAN's step from its k-point to the true top, and the gap of 6.1 eV is HSE06's by our DFT code.", "Its levels in HSE06 aren't settled, since not every run finished soundly.", "Counting from the valence-band top, the study from r²SCAN's energies, in the same gap, has (0/−1) at 1.57 eV. That study's energy at a charge of 0 isn't plain r²SCAN's, whose self-interaction tends to spread a carrier. The trapped hole's energy is taken from its orbital, as calculated in the same structure without that carrier.", "These further numbers aren't settled. By HSE06's own states, at 0 and −1, (0/−1) lies 0.51 eV above the valence-band top.", "Another form of this crystal is 3 meV per atom lower, so this one may be unstable to a distortion that this supercell can't hold."]}, "run_times": {"this_property": ["Our DFT code, r²SCAN single point (30 atoms, 36 k-points): 22 s on 4 vCPUs (AMD EPYC).", "Our DFT code, HSE06 single point (30 atoms, 18 k-points): 71 s on 16 vCPUs (AMD EPYC).", "Our DFT code, r²SCAN single point with band energies (30 atoms, 60 k-points, bands at 4 k-points): 23 s on 4 vCPUs (AMD EPYC).", "Our DFT code, r²SCAN DFPT Γ-point phonons, permittivity and Born charges with their ground state (30 atoms, 36 k-points, further k-points of its own for the field's response): 93 s on 16 vCPUs (AMD EPYC).", "pydefect, finite-size charge corrections, 19 runs: 2 to 4 s each on 4 vCPUs, summing to 42 s.", "Its runs, timed or not, include those on the perfect crystal, and the semilocal search for the defect's structures."]}}